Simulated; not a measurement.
{"formula": "K2CaMgF6", "space_group": "P4/mmm", "property": "electric field gradients and quadrupole couplings", "method": {"name": "r²SCAN", "program": "dft", "known_error": "In our tests on 74 crystals, 83 quadrupole couplings of various elements lay typically 10% from the measured ones, and within 25% four times in five, though small ones can be far off."}, "notes": ["The gradients are for atoms at rest. Vzz is the tensor's principal value of largest size. A coupling is the size of eQVzz/h, for the isotope's tabulated quadrupole moment Q (Stone, IAEA, INDC(NDS)-0833, 2021). A site's number counts its element's sites in the structure's order.", "The remaining notes are on the crystal's structure and ground state.", "The gap of a halide in r²SCAN is typically 25 to 35% too narrow, by our tests."], "values": {"sites": {"K": {"Vzz_1e21_V_per_m2": -0.95, "asymmetry": 0.78, "isotope": "39K", "quadrupole_coupling_size_MHz": 1.38, "highest_NQR_line_MHz": 0.759}, "Ca": {"Vzz_1e21_V_per_m2": -2.06, "asymmetry": 0.0, "isotope": "43Ca", "quadrupole_coupling_size_MHz": 2.03, "highest_NQR_line_MHz": 0.435}, "Mg": {"Vzz_1e21_V_per_m2": 1.81, "asymmetry": 0.0, "Vzz_axis": "along c (towards a neighbouring F)", "isotope": "25Mg", "quadrupole_coupling_size_MHz": 8.71, "highest_NQR_line_MHz": 2.61}, "F1": {"Vzz_1e21_V_per_m2": -0.99, "asymmetry": 0.0}, "F2": {"Vzz_1e21_V_per_m2": 4.32, "asymmetry": 0.0}, "F3": {"Vzz_1e21_V_per_m2": 2.09, "asymmetry": 0.18}}}, "structure": {"cell": {"a": 5.897, "c": 4.265}, "sites": [["K", "2e", 0, 0.5, 0.5], ["Ca", "1a", 0, 0, 0], ["Mg", "1c", 0.5, 0.5, 0], ["F", "1b", 0, 0, 0.5], ["F", "1d", 0.5, 0.5, 0.5], ["F", "4j", 0.2653, 0.2653, 0]], "relaxed_in": "r²SCAN", "starting_structure": "a calculated one, made by putting other elements into a structure from the Materials Project or the Crystallography Open Database and relaxing it with the learned potential PET-OMat"}, "ground_state": {"method": "r²SCAN", "program": "dft", "energy_above_hull_meV_per_atom": 32, "magnetic_order": "none"}, "run_times": {"this_property": ["r²SCAN single point with electric field gradients (10 atoms, 250 k-points): 17 s on 4 vCPUs (Intel Xeon)."]}}